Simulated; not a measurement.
{"material": "amorphous SiO₂/largely crystalline HfO₂ with an oxide layer of 75% Ti and 25% Pm", "family": "dipole layers between amorphous silica and largely crystalline hafnia", "design": {"dopant": "Ti", "codopant": "Pm", "share": 25}, "added_cations_1e14_per_cm2": {"Pm": 1.81, "Ti": 5.44}, "method": "Learned potentials made this structure. NEP89 quenched the two films, and PET-MAD relaxed them, and then, with every mass set to 25 u, melted the middle of the stack at 5000 K, held it at 3200 K for 4.5 ps, cooled it to 1400 K in 9 ps and then to 100 K, and relaxed it. r²SCAN in our DFT code at 500 eV (PAW, Γ point, dipole correction) then relaxed it for up to 12 steps, towards 0.12 eV/Å. Atoms tagged 0 stayed where the potentials put them, and those tagged 2 moved as one body. The undoped stacks' and crystalline oxides' values were calculated beforehand in our DFT code, with the same PAW files. A threshold shift is the vacuum step of a blank, which is the same stack with a layer of HfO₂, less this stack's. The learned potential is poor for open 4f shells, so it melted La in place of Pm, and only the DFT relaxation tells the two apart. There Pm is trivalent, with its 4f electrons held in the core, so their levels are left out of the gap.", "check_against_measurements": "This method missed its check: for six elements, differences between mean shifts were 0.32 V off, where 0.25 was allowed and predicting no change gives 0.44. That supports a large change's direction, and not its size. The other quantities are unchecked. No measured shift was compared for Pm. Measured with Ti alone, in other stacks: about +0.25 V for 1 nm of its oxide (Maeng et al., Applied Physics Letters 96, 082905, 2010).", "limits": "There is no silicon channel, gate metal or fixed charge, and the layer was put at the interface by hand. The potentials have no explicit long-range electrostatics. PET-MAD's energies favour large dipoles more than r²SCAN's do, so it probably exaggerates differences between layers. The slab's free faces can set its gap. The melt's height is fixed by an assumed volume for each oxide, which the added thickness mostly repeats.", "note": "This is one small glass. Its step scatters from glass to glass by 0.6 to 1.2 V, depending on the layer, so only the mean of many is a prediction. A state's shares are as our DFT code divides it among the atoms, and another division would give other shares.", "caution": "Some of these results are doubtful; see the notes after them.", "zero_of_the_shifts": "The blank only adds HfO₂ to HfO₂, which should shift nothing, yet its vacuum step lies 0.26 ± 0.05 V from that of the stack with no layer, for an unknown cause. So the zero of these shifts is unsure by about that much, and those from the blank were mostly more negative than the measured ones. This layer's mean shift is negative from the blank and positive from the stack with no layer, so the calculation doesn't show which way it moves a threshold.", "threshold_shift_of_all_cells_V": {"mean": -0.133, "standard_error": 0.073, "cells": 127, "mean_from_the_stack_with_no_layer": 0.135}, "r2SCAN": {"vacuum_step_hafnia_less_silica_eV": -0.949, "slab_gap_eV": 3.03, "highest_filled_state_shares": {"Si": 0.0, "O": 0.94, "Hf": 0.04, "Ti": 0.0, "Pm": 0.02}, "lowest_empty_state_shares": {"Si": 0.01, "O": 0.23, "Hf": 0.01, "Ti": 0.75, "Pm": 0.0}, "threshold_shift_V": -0.595, "largest_force_left_eV_per_angstrom": 0.102, "dopants": {"Pm": {"effective_coordination_number": 5.74, "oxygen_bond_angstrom": 2.4, "share_of_its_oxygens_on_Si": 0.0, "share_of_its_oxygens_on_Hf": 0.92}, "Ti": {"effective_coordination_number": 4.43, "oxygen_bond_angstrom": 1.88, "share_of_its_oxygens_on_Si": 0.21, "share_of_its_oxygens_on_Hf": 0.71}}, "Si_O_Si_bridges": 45, "oxygens_on_one_Si": 6, "O_O_bonds": 0}, "structure_from_the_learned_potentials": {"cell_angstrom": [10.5, 10.5, 29.0], "elements": "Si O Si Si Si O O O O Si O O Si O O O O O Si O O Si O O Si Si O Si O Si O O O O Si O O Si O Si O O O Si Si O Si Si Si O Si O O O Si O O O O O O O O Si O O O O O Si O O Hf O Hf O O O O O O Hf O O O Hf Hf O Hf O O Hf Hf Hf O O Hf O Hf O O Hf Hf Hf O Hf O O O Hf O O Hf Hf Hf O O O O O O Hf O O Hf O O O O O O O O O O Hf O O Hf Hf O O O O Ti O O O O O Pm Ti O O O Pm Ti O O Ti Ti O O Ti O O O", "tags": "00001001110001000001110011011001110110111000011011000011100110111100100022121212221221212222211121112112212222112212212112211122222111111211111111111111111111111111111", "positions_angstrom": [[8.664, 9.329, 6.258], [10.185, 8.838, 6.197], [7.684, 6.596, 6.111], [7.259, 2.282, 8.537], [8.012, 8.296, 11.534], [2.057, 10.131, 6.179], [5.978, 1.662, 7.743], [2.226, 3.815, 12.029], [3.682, 1.814, 13.092], [2.822, 2.386, 9.122], [9.453, 3.037, 5.264], [3.985, 9.291, 7.654], [4.941, 5.082, 6.284], [9.08, 1.523, 12.17], [10.035, 4.465, 7.513], [1.264, 8.725, 8.242], [8.048, 9.364, 7.778], [1.68, 3.224, 8.31], [7.469, 8.053, 8.577], [1.11, 1.541, 12.923], [3.281, 7.462, 9.307], [2.43, 2.209, 12.118], [6.226, 5.941, 5.768], [8.746, 0.332, 5.647], [5.295, 4.465, 9.276], [5.554, 6.334, 11.958], [8.416, 2.32, 7.421], [7.758, 1.002, 11.417], [4.114, 3.342, 9.454], [5.539, 1.998, 6.197], [4.389, 0.881, 5.927], [0.823, 6.04, 12.15], [0.405, 6.821, 9.679], [7.715, 1.386, 9.832], [3.386, 0.126, 6.968], [2.434, 1.728, 10.578], [0.508, 4.428, 10.056], [2.026, 5.938, 6.131], [6.478, 1.657, 12.166], [4.211, 9.027, 11.943], [6.744, 3.725, 9.1], [6.88, 1.986, 5.274], [7.811, 8.13, 5.509], [4.512, 8.522, 8.955], [0.859, 4.606, 8.427], [3.325, 2.153, 16.913], [10.083, 2.243, 13.21], [1.22, 8.806, 6.621], [0.797, 4.496, 11.655], [5.437, 5.513, 10.533], [9.922, 4.499, 5.884], [8.8, 5.603, 5.489], [1.813, 5.718, 7.732], [5.887, 7.891, 8.436], [0.283, 7.273, 11.277], [10.202, 3.742, 12.576], [4.333, 7.409, 12.092], [4.932, 5.23, 7.887], [3.539, 5.602, 5.666], [2.866, 9.611, 12.592], [9.855, 9.985, 13.957], [0.9, 5.006, 5.368], [4.614, 9.362, 10.362], [1.708, 7.838, 9.463], [8.126, 7.949, 9.986], [9.498, 7.864, 12.045], [4.967, 3.49, 5.973], [1.839, 7.519, 5.878], [1.385, 8.458, 10.979], [8.409, 1.913, 5.85], [7.998, 6.759, 7.725], [3.024, 1.074, 8.212], [6.257, 5.248, 22.21], [7.368, 3.498, 21.92], [4.972, 0.24, 19.545], [10.09, 10.495, 21.722], [9.731, 2.247, 14.792], [7.699, 1.749, 23.734], [9.717, 6.838, 17.858], [4.89, 1.745, 23.686], [10.089, 3.491, 21.718], [3.592, 10.495, 23.309], [3.414, 5.753, 19.791], [2.12, 10.494, 21.917], [7.37, 10.5, 21.92], [2.975, 4.318, 16.785], [1.005, 1.745, 22.199], [5.052, 3.723, 18.141], [1.007, 8.745, 22.202], [2.448, 8.746, 23.732], [2.448, 1.748, 23.725], [8.844, 3.495, 23.307], [1.007, 5.244, 22.2], [10.361, 3.594, 19.379], [3.849, 7.63, 18.286], [6.895, 7.29, 12.114], [6.258, 8.749, 22.208], [4.358, 5.502, 15.927], [7.863, 6.934, 16.701], [5.937, 5.006, 20.141], [4.841, 10.498, 21.726], [1.928, 7.004, 19.041], [2.202, 1.494, 18.519], [8.844, 10.497, 23.309], [7.701, 5.246, 23.736], [1.284, 9.72, 13.83], [10.142, 1.746, 23.678], [4.891, 5.246, 23.684], [2.119, 6.995, 21.918], [6.254, 1.748, 22.209], [5.344, 9.79, 12.861], [6.247, 1.851, 20.058], [3.593, 6.994, 23.31], [3.59, 3.495, 23.309], [9.133, 6.759, 19.76], [10.087, 6.994, 21.718], [4.891, 8.745, 23.682], [7.196, 5.395, 15.665], [2.448, 5.245, 23.731], [0.826, 1.796, 20.064], [8.556, 8.591, 19.881], [8.847, 6.995, 23.31], [7.701, 8.751, 23.735], [3.645, 1.806, 19.953], [4.052, 3.829, 19.823], [5.548, 5.304, 13.188], [4.84, 6.996, 21.725], [10.142, 5.243, 23.675], [4.84, 3.495, 21.726], [2.12, 3.497, 21.913], [10.143, 8.74, 23.678], [2.334, 3.516, 15.1], [8.572, 4.736, 19.602], [3.277, 10.277, 18.472], [6.906, 8.483, 15.963], [5.255, 6.946, 19.529], [7.012, 6.77, 18.503], [7.369, 6.999, 21.925], [8.398, 9.74, 15.312], [7.131, 3.375, 19.002], [0.994, 8.455, 20.058], [0.61, 5.527, 19.96], [8.794, 0.27, 16.883], [1.378, 8.493, 17.481], [6.123, 1.55, 16.284], [9.415, 7.895, 15.652], [0.472, 1.353, 17.485], [7.423, 2.674, 17.031], [2.185, 3.626, 18.662], [8.822, 2.207, 19.174], [3.658, 9.095, 16.516], [3.082, 1.827, 15.121], [10.023, 3.768, 17.376], [6.996, 0.742, 14.787], [5.333, 2.935, 15.099], [9.65, 10.376, 19.287], [9.505, 2.196, 16.687], [7.752, 9.875, 11.655], [4.58, 0.56, 15.239], [5.475, 0.933, 13.521], [5.665, 4.771, 14.944], [5.751, 0.442, 17.665], [1.711, 5.945, 17.113], [0.619, 7.375, 16.37], [5.701, 8.852, 20.067], [1.609, 8.081, 14.908], [2.012, 0.334, 15.276]]}, "structure_after_r2SCAN": {"cell_angstrom": [10.5, 10.5, 29.0], "elements": "Si O Si Si Si O O O O Si O O Si O O O O O Si O O Si O O Si Si O Si O Si O O O O Si O O Si O Si O O O Si Si O Si Si Si O Si O O O Si O O O O O O O O Si O O O O O Si O O Hf O Hf O O O O O O Hf O O O Hf Hf O Hf O O Hf Hf Hf O O Hf O Hf O O Hf Hf Hf O Hf O O O Hf O O Hf Hf Hf O O O O O O Hf O O Hf O O O O O O O O O O Hf O O Hf Hf O O O O Ti O O O O O Pm Ti O O O Pm Ti O O Ti Ti O O Ti O O O", "tags": "00001001110001000001110011011001110110111000011011000011100110111100100022121212221221212222211121112112212222112212212112211122222111111211111111111111111111111111111", "positions_angstrom": [[8.664, 9.329, 6.258], [10.185, 8.838, 6.197], [7.684, 6.596, 6.111], [7.259, 2.282, 8.537], [8.018, 8.312, 11.514], [2.057, 10.131, 6.179], [5.978, 1.662, 7.743], [2.331, 3.891, 11.932], [3.814, 1.897, 12.96], [2.834, 2.397, 9.097], [9.453, 3.037, 5.264], [3.985, 9.291, 7.654], [4.941, 5.082, 6.284], [9.169, 1.607, 12.041], [10.035, 4.465, 7.513], [1.264, 8.725, 8.242], [8.048, 9.364, 7.778], [1.68, 3.224, 8.31], [7.469, 8.053, 8.577], [1.21, 1.624, 12.838], [3.243, 7.552, 9.405], [2.529, 2.287, 12.044], [6.226, 5.941, 5.768], [8.746, 0.332, 5.647], [5.301, 4.462, 9.263], [5.537, 6.365, 11.889], [8.416, 2.32, 7.421], [7.849, 1.017, 11.348], [4.131, 3.335, 9.429], [5.539, 1.998, 6.197], [4.389, 0.881, 5.927], [0.913, 6.096, 12.161], [0.399, 6.889, 9.736], [7.781, 1.344, 9.758], [3.386, 0.126, 6.968], [2.452, 1.742, 10.538], [0.535, 4.498, 10.046], [2.026, 5.938, 6.131], [6.538, 1.679, 12.02], [4.339, 9.067, 11.871], [6.752, 3.719, 9.111], [6.88, 1.986, 5.274], [7.811, 8.13, 5.509], [4.512, 8.522, 8.955], [0.859, 4.606, 8.427], [3.482, 2.354, 16.745], [10.167, 2.284, 13.115], [1.22, 8.806, 6.621], [0.884, 4.564, 11.633], [5.409, 5.55, 10.471], [9.922, 4.499, 5.884], [8.8, 5.603, 5.489], [1.813, 5.718, 7.732], [5.887, 7.891, 8.436], [0.256, 7.303, 11.335], [10.296, 3.801, 12.542], [4.323, 7.444, 12.054], [4.932, 5.23, 7.887], [3.539, 5.602, 5.666], [3.008, 9.782, 12.358], [10.042, 10.108, 13.725], [0.9, 5.006, 5.368], [4.78, 9.385, 10.311], [1.666, 7.935, 9.539], [8.175, 7.997, 9.964], [9.43, 7.765, 12.099], [4.967, 3.49, 5.973], [1.839, 7.519, 5.878], [1.278, 8.571, 11.054], [8.409, 1.913, 5.85], [7.998, 6.759, 7.725], [3.024, 1.074, 8.212], [6.432, 5.493, 21.924], [7.544, 3.743, 21.634], [5.149, 0.45, 19.279], [10.265, 10.741, 21.436], [9.801, 2.268, 14.68], [7.874, 1.994, 23.448], [9.902, 7.021, 17.591], [5.065, 1.99, 23.4], [10.264, 3.736, 21.432], [3.768, 10.74, 23.023], [3.601, 5.979, 19.52], [2.295, 10.74, 21.631], [7.545, 10.745, 21.634], [3.11, 4.509, 16.564], [1.18, 1.99, 21.913], [5.204, 3.962, 17.884], [1.182, 8.99, 21.916], [2.623, 8.991, 23.445], [2.623, 1.993, 23.439], [9.02, 3.74, 23.021], [1.182, 5.489, 21.914], [10.563, 3.849, 19.124], [4.037, 7.839, 17.978], [6.85, 7.341, 12.023], [6.433, 8.994, 21.922], [4.54, 5.622, 15.726], [8.062, 7.09, 16.421], [6.132, 5.234, 19.854], [5.016, 10.743, 21.44], [2.112, 7.238, 18.803], [2.364, 1.669, 18.312], [9.019, 10.743, 23.023], [7.876, 5.492, 23.45], [1.462, 9.89, 13.615], [10.317, 1.991, 23.392], [5.066, 5.492, 23.398], [2.294, 7.24, 21.632], [6.429, 1.994, 21.923], [5.469, 9.748, 12.836], [6.424, 2.103, 19.782], [3.768, 7.24, 23.024], [3.766, 3.74, 23.023], [9.27, 7.017, 19.48], [10.262, 7.239, 21.432], [5.066, 8.99, 23.395], [7.396, 5.524, 15.439], [2.623, 5.49, 23.444], [0.972, 2.014, 19.805], [8.738, 8.844, 19.56], [9.022, 7.241, 23.024], [7.876, 8.997, 23.449], [3.821, 2.01, 19.701], [4.211, 4.044, 19.568], [5.603, 5.297, 13.072], [5.015, 7.241, 21.439], [10.318, 5.489, 23.389], [5.015, 3.741, 21.44], [2.295, 3.742, 21.627], [10.318, 8.986, 23.392], [2.51, 3.665, 14.886], [8.768, 4.945, 19.279], [3.468, 10.48, 18.203], [7.123, 8.616, 15.652], [5.435, 7.172, 19.232], [7.217, 6.993, 18.236], [7.544, 7.244, 21.639], [8.594, 9.896, 15.102], [7.286, 3.617, 18.728], [1.173, 8.731, 19.777], [0.806, 5.775, 19.689], [8.86, 0.406, 16.721], [1.539, 8.688, 17.236], [6.408, 1.654, 16.066], [9.623, 8.043, 15.376], [0.631, 1.358, 17.29], [7.588, 2.909, 16.773], [2.335, 3.82, 18.446], [9.035, 2.418, 18.798], [3.679, 9.296, 16.26], [3.28, 1.992, 14.983], [10.349, 3.894, 17.106], [7.171, 0.824, 14.53], [5.486, 2.988, 14.933], [9.838, 10.645, 19.067], [9.673, 2.314, 16.594], [7.865, 9.903, 11.657], [4.757, 0.649, 15.134], [5.581, 0.943, 13.394], [5.848, 4.831, 14.818], [6.004, 0.628, 17.469], [1.898, 6.149, 16.888], [0.798, 7.547, 16.132], [5.87, 9.067, 19.786], [1.867, 8.276, 14.709], [2.221, 0.472, 15.093]]}, "notes_on_the_results": {"known_limit": "Where our DFT code holds a lanthanide's 4f shell in the core, it uses pslibrary's PAW files with an added f projector. That projector was set by agreement with VASP, so a repeat in VASP isn't wholly independent. "}, "run_times": ["melt and quench of 2 cells with the learned potential PET-MAD, 64 runs (167 atoms): 2,032 to 8,424 s each on 4 vCPUs (AMD EPYC, Intel Xeon).", "r²SCAN relaxation in our DFT code, 128 runs (167 atoms): 123 to 1,285 s each on 16 vCPUs (AMD EPYC, Intel Xeon).", "HSE06 single point in our DFT code, 4 runs (167 atoms): 502 to 1,219 s each on 16 vCPUs (AMD EPYC, Intel Xeon)."]}